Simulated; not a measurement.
{"step": "WCl5* + H* → WCl4* + HCl*", "face": "tetragonal WSi₂(112)", "about": "Part of a network of reactions for the thermal atomic layer deposition of WSi2 on itself. The slab was cut from the crystal at rev-vdW-DF2's lattice (a = 3.226, c = 7.858 Å), and is 8.4 Å thick, with its lowest 57% of atoms held and Si outermost. In rev-vdW-DF2 it had the lowest surface energy of 19 endings of 9 low-index faces that aren't polar, each in its smallest cell, at chemical potentials midway between those of the film's equilibria with its two neighbouring solids. In rev-vdW-DF2's tests of this slab with Cl, CO and an adatom, a finer k-mesh than the energies' moved an energy of adsorption by up to 0.005 eV (0.3%), a wider cell (where the site was the same) by 0.04 eV (2.4%), and more held layers by 0.09 eV (5.5%), where the percentages are of those energies' mean size. Its outer atoms shift off their symmetric places, in patterns that lie within 0.02 eV a cell of one another. The film is taken to be this form of the crystal, though it may grow in another, or be amorphous.", "method": "Plane-wave PAW DFT in our DFT code. rev-vdW-DF2 made the structures and vibrations, from starts that learned potentials proposed, and r²SCAN+rVV10, optB88-vdW and RPBE are single points on those structures. optB88-vdW is close kin to rev-vdW-DF2, so their agreement shows little, and RPBE has no dispersion, so it binds large fragments too weakly. A star marks what is adsorbed. Each fragment is alone in its cell on a clean face, where a film that grows is crowded and rough. Energies are electronic, with no zero-point energy unless they say so. The slab is W24Si60, with its lowest 48 atoms held, in a cell of 1.24 nm² by 25 Å, with a dipole correction. Its k-mesh is 2×2 shifted for structures and 3×3 for energies, which are extrapolated from a Gaussian smearing of 0.2 eV. Each energy had a search for lower electronic states. rev-vdW-DF2's also tested for a magnet, and the other methods have spin only where it found one. Wavenumbers are with the slab held still, so by the reduced mass the stretch of a bond to one of its atoms is too low, by up to about half where that atom is much the lighter. Reactants and products are each at their lowest found, and apart, from runs that aren't among those timed here. For a metal complex that any cycle doses, a whole silane, H2, O2, O3 and N2O, that is only among the forms in which it lands from the gas. Atoms count as bonded within 1.22 times the sum of their covalent radii plus 0.1 Å, and hollows of different stacking aren't told apart.", "search": "The learned potential PET-MAD began 36 scans and 80 guesses with the bonds half made, and refined the lowest. Another learned potential climbed from 32 copies of the lowest tops. DFT tried 1 of the lowest paths, and a lower one may exist. Moves between sites and conformers are taken to be faster than the step. One calculator jumped between all these structures, which is the likely cause of any warning on its trajectory's energy.", "known_errors": ["Against 15 barriers of small molecules on Ru, Rh, Ir and NiAl, derived from measurements (three are those of functionals that match molecular beams, one of them RPBE), the mean absolute error was 0.41 eV (46% of the mean size) in rev-vdW-DF2, 0.50 (55%) in r²SCAN+rVV10, 0.35 (39%) in optB88-vdW and 0.16 (18%) in RPBE. On average rev-vdW-DF2 put the 7 from the gas 0.56 eV (77%) too low, the 5 splittings on the surface 0.29 eV (31%) too low and the 3 recombinations 0.28 eV (22%) too high. In rev-vdW-DF2, 29 differences between them of over 0.2 eV (0.87 on average) were 58% off, and 86% had the right sign. So rev-vdW-DF2 missed our pass mark (0.2 eV and 25%, with differences under 50% off and 85% right in sign). RPBE met it. Trends between faces are barely tested. No measured case had a halogen, a precursor or a large ligand, or was on Mo or a silicide.", "In all 26 whole reactions that were checked against tabulated enthalpies (of metal halides, carbonyls and RuO₄), all four methods put the way from the gaseous precursor to the film too far uphill, by a mean 1.6 to 1.9 eV a molecule (47% to 57% of the mean size). Their spread doesn't show this error, and how it's shared among the steps is unknown.", "A random 162 steps were searched again on PET-MAD alone, about three times as hard and from another seed. In rev-vdW-DF2 its top was over 0.1 eV lower (about 14% of a typical barrier) in 24, and that much higher in 11. Only 10 of the lower ones were converged saddles that lead to the products, and those were at most 0.5 eV lower.", "As a test of the program alone, VASP made r²SCAN+rVV10 single points on the same structures for 1099 steps of smaller fragments without spin. Its barriers differed from our DFT code's by a mean 0.004 eV (0.6% of their mean size), and by at most 0.03."], "outcome": "On the lowest proposed path DFT couldn't converge this step's saddle, so the barrier is only an estimate, which may be too high or too low. The top is no stationary point: DFT relaxed it with its reacting coordinates held where PET-MAD's path was highest, and with springs on any other bond within the adsorbate that was about to part. Its distances from the slab were held too, as a first relaxation slid away from that point or was otherwise unsound. ", "in_rev-vdW-DF2": {"apart": {"WCl5*": "W to 2 Si and 1 W; Cl to 1 Si (×4)", "H*": "H to 1 Si", "HCl*": "no bond to the slab"}, "at_the_top": {"bonds_to_the_slab_Å": {"W1–Si(s)": [2.41, 2.44], "W1–W(s)": [3.16], "Cl2–Si(s)": [2.34], "Cl3–W(s)": [2.65], "Cl6–Si(s)": [2.31], "H7–W(s)": [2.12]}, "own_bonds_Å": {"W1–Cl2": 2.6, "W1–Cl3": 2.39, "W1–Cl4": 2.36, "W1–Cl5": 2.31, "Cl6–H7": 1.59}, "bader_charge_e": -1.45, "bader_charges_e": {"W1": 1.15, "Cl2": -0.61, "Cl3": -0.52, "Cl4": -0.53, "Cl5": -0.5, "Cl6": -0.52, "H7": 0.08}, "work_function_eV": {"clean": 4.63, "with_it": 5.07}, "d_band_centre_of_the_bonded_atoms_when_clean_eV": -0.31, "largest_move_of_a_slab_atom_Å": 0.35, "wavenumbers_cm-1": "860i 40 53 58 71 91 112 120 122 124 151 157 171 211 232 260 280 312 349 387 750", "structure_Å": "W1 0.00 0.00 1.65; Cl2 2.38 -0.92 2.12; Cl3 -2.34 0.48 1.48; Cl4 -0.89 -2.15 2.01; Cl5 0.56 1.39 3.41; Cl6 -3.70 4.09 2.13; H7 -4.44 3.37 0.91; W(s) -1.66 0.10 -1.05; Si(s) 0.76 -0.91 -0.48; Si(s) 0.10 1.85 0.10; Si(s) 3.26 -1.55 0.05; Si(s) -3.01 4.82 0.06; W(s) -4.83 3.28 -1.16"}}, "notes": ["WCl4* has no energy, as it relaxed to WCl2* + 2 Cl*."], "run_times": ["a search for a fragment's poses with the learned potential PET-MAD (90 atoms): 1,185 s on 16 vCPUs (AMD EPYC).", "a search for a step's saddles with the learned potential PET-MAD (91 atoms): 6,153 s on 16 vCPUs (AMD EPYC).", "rev-vdW-DF2 search for a saddle and its ends in our DFT code, with the learned potential PET-MAD choosing the steps (91 atoms): 4,712 s on 16 vCPUs (AMD EPYC).", "rev-vdW-DF2 relaxation of a slab in our DFT code (84 atoms): 26 s on 16 vCPUs (AMD EPYC).", "rev-vdW-DF2 single point on a slab in our DFT code, with a search for lower electronic states, 3 runs (84 to 91 atoms): 16 to 386 s each on 16 vCPUs (AMD EPYC).", "r²SCAN+rVV10 single point on a slab in our DFT code, with a search for lower electronic states, 2 runs (84 to 91 atoms): 82 to 268 s each on 16 vCPUs (AMD EPYC).", "optB88-vdW single point on a slab in our DFT code, with a search for lower electronic states, 2 runs (84 to 91 atoms): 29 to 54 s each on 16 vCPUs (AMD EPYC).", "RPBE single point on a slab in our DFT code, with a search for lower electronic states, 2 runs (84 to 91 atoms): 19 to 41 s each on 16 vCPUs (AMD EPYC).", "searches for saddles and their ends with a learned potential, and not DFT (91 atoms): 13 s on one shared H100.", "rev-vdW-DF2 relaxation of a held top in our DFT code, with the learned potential PET-MAD choosing the steps (91 atoms): 379 s on 16 vCPUs (AMD EPYC).", "rev-vdW-DF2 force constants of an adsorbate by finite differences in our DFT code, 2 runs (91 atoms): 496 to 778 s each on 16 vCPUs (AMD EPYC)."]}